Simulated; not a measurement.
{"formula": "Sr2NI", "space_group": "R-3m", "property": "orbital make-up of the electronic states", "method": {"name": "r²SCAN+rVV10, with Löwdin's projections of the states", "program": "our DFT code", "known_error": "In our tests on 61 crystals, our DFT code and VASP agreed within 0.05 eV on a centre and 1 point on a share nine times in ten, but another choice of orbitals often changes a share by 10 to 60% of itself, and typically moves a centre by 0.1 eV, or by 0.3 for an early metal's d and 0.7 for a metal's p."}, "notes": ["Our DFT code projects the states on free atoms' orbitals, made orthogonal by Löwdin's method, and our own script averages over energy, so counts and shares are approximate.", "A shell's centre is the mean energy of the middle 80% of its filled states, over all its element's atoms, and its marks are the means around their 10% and 90% points. Its count includes its share of the bonds, so a formally empty shell has one too.", "What a shell has below the lowest energy that is counted, as in the 2s bands of N, O and F, is left out, so its count can be short.", "Energies are from the valence-band top, and states are counted down to −12 eV. A shell may have gaps between its marks, so its centre is a mean and needn't be a level. Weight in a distant band can pull a mark far out, and the centre too.", "The shares of the highest filled and the lowest empty state are means over any states that are degenerate with them. Those within 0.3 eV can differ, since a flatter band nearby can outweigh that state.", "The rest of the states lies in shells that aren't named, such as most elements' outer s, or in no orbital, as between the atoms. Most metals' empty p shells aren't projected on, so their neighbours' counts and shares take in part of that weight.", "The empty d shell of Sr is projected on for the shares, and not for the counts.", "The d shell of Sr is wide enough to take in part of the neighbours' states, so its weight in the filled states can be too high.", "These states are calculated without spin–orbit coupling, which would split I 5p.", "The remaining notes are on the crystal's structure and ground state.", "The gap in r²SCAN+rVV10 is typically 20 to 30% too narrow, by our tests."], "values": {"filled_shells": {"N 2p": {"electrons_per_atom": 4.8, "centre_eV": -0.34, "lower_mark_eV": -0.8, "upper_mark_eV": 0.0}, "I 5p": {"electrons_per_atom": 5.7, "centre_eV": -3.35, "lower_mark_eV": -4.3, "upper_mark_eV": -2.0}}, "shares_within_0.3_eV_of_the_valence_band_top_percent": {"N 2p": 75, "Sr 4d": 19, "I 5p": 1, "the rest": 5}, "shares_within_0.3_eV_of_the_conduction_band_bottom_percent": {"Sr 4d": 89, "N 2p": 1, "I 5p": 1, "the rest": 10}, "shares_of_the_highest_filled_state_percent": {"N 2p": 82, "Sr 4d": 11, "the rest": 6}, "shares_of_the_lowest_empty_state_percent": {"Sr 4d": 92, "the rest": 8}}, "structure": {"cell": {"a": 3.994, "c": 23.087}, "sites": [["Sr", "6c", 0, 0, 0.2765], ["N", "3a", 0, 0, 0], ["I", "3b", 0, 0, 0.5]], "relaxed_in": "r²SCAN+rVV10", "starting_structure": "a measured one from the Crystallography Open Database"}, "ground_state": {"method": "r²SCAN+rVV10", "program": "our DFT code", "energy_above_hull_meV_per_atom": 0, "magnetic_order": "none"}, "run_times": {"this_property": ["Our DFT code, r²SCAN+rVV10 single point with density of states, 2 runs (4 atoms, 8×8×8 k-mesh, 16×16×16 k-mesh for the density of states): 8 to 9 s each on 16 vCPUs (AMD EPYC).", "Of these, the runs added for the analysis of the shells (methods run: r²SCAN+rVV10) used 2.1 vCPU-minutes.", "Of these, the runs added for the analysis of the band edges (methods run: r²SCAN+rVV10) used 2.4 vCPU-minutes.", "A calculation may also rest on runs that weren't added for it."]}}